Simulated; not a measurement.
{"material": "amorphous SiO₂/largely crystalline HfO₂ with an oxide layer of Ti", "family": "dipole layers between amorphous silica and largely crystalline hafnia", "design": {"dopant": "Ti", "codopant": null, "share": 50}, "added_cations_1e14_per_cm2": {"Ti": 7.26}, "method": "Learned potentials made this structure. NEP89 quenched the two films, and PET-MAD relaxed them, and then, with every mass set to 25 u, melted the middle of the stack at 5000 K, held it at 3200 K for 4.5 ps, cooled it to 1400 K in 9 ps and then to 100 K, and relaxed it. r²SCAN at 500 eV (PAW, Γ point, dipole correction) then relaxed it for up to 12 steps, towards 0.12 eV/Å. Atoms tagged 0 stayed where the potentials put them, and those tagged 2 moved as one body. The undoped stacks' and crystalline oxides' values were calculated beforehand in the DFT code, with the same PAW files. A threshold shift is the vacuum step of a blank, which is the same stack with a layer of HfO₂, less this stack's.", "check_against_measurements": "This method missed its check: for six elements, differences between mean shifts were 0.32 V off, where 0.25 was allowed and predicting no change gives 0.44. That supports a large change's direction, and not its size. The other quantities are unchecked. Measured with Ti alone, in other stacks: about +0.25 V for 1 nm of its oxide (Maeng et al., Applied Physics Letters 96, 082905, 2010).", "limits": "There is no silicon channel, gate metal or fixed charge, and the layer was put at the interface by hand. The potentials have no explicit long-range electrostatics. PET-MAD's energies favour large dipoles more than r²SCAN's do, so it probably exaggerates differences between layers. The slab's free faces can set its gap. The melt's height is fixed by an assumed volume for each oxide, which the added thickness mostly repeats.", "note": "This is one small glass. Its step scatters from glass to glass by 0.6 to 1.2 V, depending on the layer, so only the mean of many is a prediction. A state's shares are as the DFT code divides it among the atoms, and another division would give other shares.", "zero_of_the_shifts": "The blank only adds HfO₂ to HfO₂, which should shift nothing, yet its vacuum step lies 0.26 ± 0.05 V from that of the stack with no layer, for an unknown cause. So the zero of these shifts is unsure by about that much, and those from the blank were mostly more negative than the measured ones. This layer's mean shift is negative from the blank and positive from the stack with no layer, so the calculation doesn't show which way it moves a threshold.", "threshold_shift_of_all_cells_V": {"mean": -0.029, "standard_error": 0.062, "cells": 127, "mean_from_the_stack_with_no_layer": 0.234}, "r2SCAN": {"vacuum_step_hafnia_less_silica_eV": -0.913, "slab_gap_eV": 2.984, "highest_filled_state_shares": {"Si": 0.0, "O": 0.94, "Hf": 0.04, "Ti": 0.02}, "lowest_empty_state_shares": {"Si": 0.02, "O": 0.21, "Hf": 0.02, "Ti": 0.75}, "threshold_shift_V": -0.627, "largest_force_left_eV_per_angstrom": 0.086, "dopants": {"Ti": {"effective_coordination_number": 4.23, "oxygen_bond_angstrom": 1.867, "share_of_its_oxygens_on_Si": 0.35, "share_of_its_oxygens_on_Hf": 0.61}}, "Si_O_Si_bridges": 42, "oxygens_on_one_Si": 12, "O_O_bonds": 0}, "structure_from_the_learned_potentials": {"cell_angstrom": [10.5, 10.5, 30.0], "elements": "Si O Si O O O O Si Si Si O Si Si O O O O O Si O O O Si Si O O Si O O Si Si O Si O O O O O Si O O Si O O O O O Si Si O O O O Si Si O O O O O O Si Si O O O O Si O Si O O O Hf Hf O Hf Hf O Hf Hf O O O O O O O O O Hf Hf Hf O O O O O O O Hf Hf Hf Hf O O O O Hf O O O Hf O O Hf O O O O O Hf O O O O O Hf O O O O Hf O Hf Hf Hf Hf O O O O O Hf Ti O O O O O Ti Ti Ti O O Ti O O Ti O O O O Ti Ti O O O", "tags": "111110010000110110011101010101100001001110000101001011000001110010111011222111211211211111222111121211121212111112122212112122121112111112111221111111111111111111111111", "positions_angstrom": [[6.47, 6.84, 10.115], [0.565, 9.68, 12.437], [2.504, 6.698, 12.104], [3.715, 9.1, 14.38], [9.8, 10.468, 10.307], [4.228, 0.771, 6.439], [3.615, 0.023, 8.793], [10.252, 6.493, 10.556], [8.544, 1.323, 6.554], [1.654, 8.799, 7.059], [7.317, 7.693, 6.536], [6.32, 3.353, 6.591], [7.943, 4.56, 11.339], [7.382, 3.425, 10.308], [10.498, 6.438, 8.98], [6.849, 5.787, 11.31], [9.332, 5.211, 10.84], [3.289, 8.769, 6.89], [4.272, 9.977, 7.408], [6.835, 8.304, 10.61], [0.592, 2.542, 12.053], [0.506, 6.217, 15.98], [1.027, 1.058, 6.27], [5.941, 3.042, 9.657], [3.034, 5.487, 8.456], [5.18, 1.976, 10.651], [7.544, 6.204, 7.178], [9.602, 7.911, 10.944], [8.376, 9.32, 8.419], [4.218, 2.161, 11.958], [5.137, 3.615, 14.597], [3.107, 3.1, 7.565], [0.102, 6.146, 7.4], [7.594, 2.522, 6.006], [7.888, 10.376, 6.139], [3.09, 8.21, 11.834], [9.104, 5.886, 6.871], [1.35, 9.315, 8.6], [1.622, 2.693, 10.782], [5.671, 9.911, 12.308], [1.043, 6.43, 11.49], [2.081, 4.222, 8.1], [1.308, 1.248, 7.876], [0.946, 4.78, 7.093], [2.177, 1.953, 5.492], [3.02, 3.125, 11.468], [8.712, 1.345, 8.199], [6.979, 9.681, 11.418], [7.343, 9.203, 7.139], [6.665, 4.953, 6.598], [5.057, 2.738, 13.204], [1.139, 9.95, 6.012], [7.237, 0.331, 10.275], [4.023, 5.602, 9.75], [8.544, 0.18, 9.323], [5.803, 9.532, 7.531], [6.145, 2.661, 8.069], [0.892, 7.412, 6.75], [7.179, 6.339, 8.757], [8.33, 3.883, 12.754], [1.374, 3.648, 9.498], [9.747, 9.391, 11.549], [2.012, 0.276, 8.987], [4.918, 3.121, 5.754], [3.402, 5.678, 11.231], [10.025, 1.533, 5.91], [1.767, 1.094, 10.354], [6.921, 6.102, 14.975], [5.0, 4.339, 9.661], [3.613, 2.255, 6.265], [4.916, 6.939, 9.663], [8.462, 6.608, 14.917], [2.047, 9.723, 22.659], [9.053, 8.052, 23.79], [0.314, 5.615, 22.181], [0.17, 6.266, 20.107], [9.066, 2.772, 21.619], [10.301, 0.25, 15.669], [9.062, 4.626, 22.687], [3.615, 5.728, 18.17], [5.886, 8.011, 20.01], [7.304, 6.807, 23.917], [6.562, 6.021, 16.562], [7.319, 3.754, 21.142], [5.551, 1.66, 23.364], [3.962, 8.73, 20.248], [7.473, 9.1, 20.674], [3.793, 1.253, 17.666], [4.05, 3.698, 18.175], [7.224, 1.086, 17.63], [3.794, 0.324, 23.196], [7.295, 0.324, 23.208], [5.55, 8.06, 23.783], [3.326, 6.039, 20.219], [3.822, 3.626, 21.226], [7.343, 1.308, 21.478], [2.096, 4.629, 17.086], [3.806, 9.246, 24.5], [0.256, 8.924, 20.388], [9.054, 1.656, 23.38], [0.364, 5.645, 18.028], [2.09, 2.62, 17.751], [0.336, 0.3, 19.441], [3.814, 5.618, 22.18], [7.489, 6.354, 20.173], [2.053, 1.66, 23.362], [5.75, 9.866, 18.954], [2.042, 7.153, 21.983], [7.386, 0.502, 19.654], [3.747, 1.04, 21.334], [7.378, 8.004, 18.301], [5.577, 1.817, 19.653], [2.058, 2.738, 21.605], [5.564, 4.632, 22.677], [0.223, 3.536, 18.135], [0.293, 0.322, 23.207], [5.544, 7.152, 21.977], [3.803, 6.805, 23.92], [6.796, 3.765, 18.156], [0.299, 9.242, 24.508], [3.329, 0.815, 12.452], [9.712, 3.148, 13.939], [7.293, 9.245, 24.508], [2.106, 9.878, 19.095], [2.063, 4.63, 22.678], [0.304, 6.801, 23.926], [9.131, 2.644, 15.804], [7.319, 5.616, 22.179], [0.318, 3.695, 21.192], [5.695, 9.145, 16.343], [8.843, 5.09, 17.908], [5.552, 9.725, 22.648], [3.921, 0.232, 19.469], [2.0, 2.011, 19.595], [8.755, 3.006, 17.756], [9.043, 7.932, 19.837], [5.589, 2.755, 21.596], [2.05, 8.055, 23.788], [9.859, 1.146, 13.794], [1.984, 6.955, 18.315], [0.266, 1.121, 21.34], [9.056, 7.149, 21.982], [9.047, 9.719, 22.662], [2.058, 7.914, 20.06], [9.782, 7.6, 15.973], [8.971, 2.001, 19.565], [0.575, 1.031, 17.391], [8.332, 9.642, 12.326], [2.461, 6.402, 13.686], [9.816, 7.488, 17.842], [5.35, 2.446, 17.703], [7.181, 9.551, 17.213], [4.681, 7.945, 15.431], [6.383, 4.662, 14.408], [9.036, 9.975, 18.888], [1.117, 0.842, 12.994], [1.599, 0.781, 14.66], [0.415, 8.901, 15.446], [2.098, 5.239, 15.074], [0.88, 4.099, 14.403], [5.899, 7.197, 14.318], [3.665, 4.25, 14.856], [3.758, 6.705, 16.351], [7.058, 5.642, 18.244], [3.944, 9.546, 12.708], [5.484, 2.677, 15.885], [8.591, 9.546, 16.068], [5.389, 6.418, 18.785]]}, "structure_after_r2SCAN": {"cell_angstrom": [10.5, 10.5, 30.0], "elements": "Si O Si O O O O Si Si Si O Si Si O O O O O Si O O O Si Si O O Si O O Si Si O Si O O O O O Si O O Si O O O O O Si Si O O O O Si Si O O O O O O Si Si O O O O Si O Si O O O Hf Hf O Hf Hf O Hf Hf O O O O O O O O O Hf Hf Hf O O O O O O O Hf Hf Hf Hf O O O O Hf O O O Hf O O Hf O O O O O Hf O O O O O Hf O O O O Hf O Hf Hf Hf Hf O O O O O Hf Ti O O O O O Ti Ti Ti O O Ti O O Ti O O O O Ti Ti O O O", "tags": "111110010000110110011101010101100001001110000101001011000001110010111011222111211211211111222111121211121212111112122212112122121112111112111221111111111111111111111111", "positions_angstrom": [[6.457, 6.867, 10.098], [0.595, 9.66, 12.395], [2.503, 6.754, 12.014], [3.545, 9.174, 14.225], [9.802, 10.467, 10.303], [4.228, 0.771, 6.439], [3.615, 0.023, 8.793], [10.236, 6.49, 10.546], [8.544, 1.323, 6.554], [1.654, 8.799, 7.059], [7.317, 7.693, 6.536], [6.32, 3.353, 6.591], [7.9, 4.591, 11.315], [7.359, 3.435, 10.304], [10.498, 6.438, 8.98], [6.812, 5.814, 11.297], [9.3, 5.221, 10.822], [3.289, 8.769, 6.89], [4.272, 9.977, 7.408], [6.813, 8.329, 10.598], [0.553, 2.581, 11.998], [0.376, 6.345, 15.76], [1.027, 1.058, 6.27], [5.928, 3.05, 9.643], [3.034, 5.487, 8.456], [5.138, 1.964, 10.582], [7.544, 6.204, 7.178], [9.596, 7.906, 10.935], [8.376, 9.32, 8.419], [4.179, 2.178, 11.881], [5.058, 3.705, 14.449], [3.107, 3.1, 7.565], [0.102, 6.146, 7.4], [7.594, 2.522, 6.006], [7.888, 10.376, 6.139], [3.074, 8.252, 11.656], [9.104, 5.886, 6.871], [1.35, 9.315, 8.6], [1.588, 2.712, 10.739], [5.676, 9.961, 12.304], [1.047, 6.399, 11.44], [2.081, 4.222, 8.1], [1.308, 1.248, 7.876], [0.946, 4.78, 7.093], [2.177, 1.953, 5.492], [2.987, 3.153, 11.4], [8.712, 1.345, 8.199], [6.984, 9.694, 11.423], [7.343, 9.203, 7.139], [6.665, 4.953, 6.598], [5.024, 2.791, 13.091], [1.139, 9.95, 6.012], [7.248, 0.345, 10.282], [4.033, 5.618, 9.734], [8.544, 0.18, 9.323], [5.803, 9.532, 7.531], [6.145, 2.661, 8.069], [0.892, 7.412, 6.75], [7.179, 6.339, 8.757], [8.273, 3.925, 12.734], [1.327, 3.655, 9.46], [9.753, 9.383, 11.54], [2.012, 0.276, 8.987], [4.918, 3.121, 5.754], [3.428, 5.696, 11.219], [10.025, 1.533, 5.91], [1.739, 1.107, 10.34], [6.766, 6.25, 14.741], [5.005, 4.356, 9.641], [3.613, 2.255, 6.265], [4.912, 6.96, 9.618], [8.292, 6.774, 14.671], [1.877, 9.848, 22.433], [8.883, 8.177, 23.563], [0.144, 5.74, 21.955], [-0.005, 6.392, 19.871], [8.895, 2.903, 21.404], [10.092, 0.39, 15.527], [8.892, 4.751, 22.461], [3.468, 5.828, 17.991], [5.724, 8.127, 19.784], [7.133, 6.932, 23.691], [6.37, 6.23, 16.322], [7.145, 3.883, 20.924], [5.381, 1.785, 23.138], [3.807, 8.847, 20.015], [7.304, 9.225, 20.458], [3.645, 1.378, 17.462], [3.914, 3.814, 17.965], [7.055, 1.226, 17.433], [3.624, 0.449, 22.97], [7.125, 0.449, 22.982], [5.38, 8.185, 23.557], [3.168, 6.161, 20.006], [3.653, 3.748, 21.013], [7.18, 1.437, 21.257], [1.94, 4.742, 16.919], [3.635, 9.371, 24.273], [0.093, 9.052, 20.178], [8.883, 1.781, 23.154], [0.209, 5.778, 17.802], [1.928, 2.712, 17.541], [0.178, 0.425, 19.24], [3.643, 5.744, 21.954], [7.344, 6.464, 19.925], [1.882, 1.785, 23.136], [5.598, 9.981, 18.725], [1.872, 7.278, 21.757], [7.23, 0.62, 19.443], [3.579, 1.15, 21.112], [7.229, 8.129, 18.088], [5.416, 1.931, 19.448], [1.884, 2.868, 21.393], [5.394, 4.757, 22.45], [0.058, 3.667, 17.938], [0.122, 0.447, 22.98], [5.374, 7.277, 21.751], [3.633, 6.93, 23.694], [6.657, 3.919, 17.95], [0.129, 9.367, 24.282], [3.299, 0.842, 12.382], [9.728, 3.165, 13.77], [7.122, 9.37, 24.282], [1.949, 10.0, 18.898], [1.892, 4.755, 22.452], [0.134, 6.926, 23.7], [9.13, 2.585, 15.634], [7.148, 5.741, 21.953], [0.147, 3.828, 20.974], [5.514, 9.188, 16.133], [8.688, 5.215, 17.561], [5.382, 9.85, 22.421], [3.759, 0.346, 19.251], [1.846, 2.14, 19.383], [8.616, 3.127, 17.54], [8.888, 8.061, 19.62], [5.42, 2.881, 21.384], [1.879, 8.18, 23.562], [9.784, 1.143, 13.599], [1.838, 7.08, 18.099], [0.099, 1.262, 21.12], [8.886, 7.274, 21.755], [8.877, 9.844, 22.436], [1.893, 8.046, 19.838], [9.646, 7.709, 15.749], [8.8, 2.148, 19.344], [0.45, 1.138, 17.234], [8.339, 9.617, 12.322], [2.46, 6.54, 13.602], [9.662, 7.622, 17.614], [5.218, 2.564, 17.525], [6.984, 9.664, 17.007], [4.51, 7.979, 15.23], [6.265, 4.783, 14.227], [8.879, 10.109, 18.676], [1.096, 0.849, 12.934], [1.495, 0.924, 14.61], [0.216, 9.044, 15.225], [2.046, 5.35, 14.96], [0.827, 4.192, 14.296], [5.702, 7.295, 14.048], [3.58, 4.311, 14.714], [3.563, 6.736, 16.134], [6.928, 5.79, 17.995], [3.922, 9.572, 12.573], [5.434, 2.773, 15.718], [8.404, 9.705, 15.892], [5.239, 6.541, 18.556]]}, "run_times": ["melt and quench of 2 cells with the learned potential PET-MAD, 64 runs (168 atoms): 2,288 to 5,323 s each on 4 vCPUs (AMD EPYC, Intel Xeon).", "r²SCAN relaxation, 128 runs (168 atoms): 71 to 881 s each on 16 vCPUs (AMD EPYC, Intel Xeon).", "HSE06 single point, 4 runs (168 atoms): 429 to 846 s each on 16 vCPUs (AMD EPYC, Intel Xeon)."]}